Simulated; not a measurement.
{"formula": "RbTl3Br8", "space_group": "C2/m", "property": "electric field gradients and quadrupole couplings", "method": {"name": "r²SCAN+rVV10", "program": "dft", "known_error": "In our tests on 74 crystals, 83 quadrupole couplings of various elements lay typically 10% from the measured ones, and within 25% four times in five, though small ones can be far off."}, "notes": ["The gradients are for atoms at rest. Vzz is the tensor's principal value of largest size. A coupling is the size of eQVzz/h, for the isotope's tabulated quadrupole moment Q (Stone, IAEA, INDC(NDS)-0833, 2021). A site's number counts its element's sites in the structure's order.", "Spin–orbit coupling is left out, which can move the gradients at and beside Tl. In our tests it moved some heavy elements' by next to nothing, and Bi's in Bi₂Se₃ by over half.", "We haven't compared a gradient at Tl1 and Tl2 with measurement, so the known error doesn't cover it.", "The remaining notes are on the crystal's structure and ground state.", "The gap of a halide in r²SCAN+rVV10 is typically 25 to 35% too narrow, by our tests."], "caution": "The crystal's structure or ground state is in some doubt; see the notes after the results.", "values": {"sites": {"Rb": {"Vzz_1e21_V_per_m2": -4.24, "asymmetry": 0.35, "isotope": "87Rb", "quadrupole_coupling_size_MHz": 13.7, "highest_NQR_line_MHz": 6.98}, "Tl1": {"Vzz_1e21_V_per_m2": -10.2, "asymmetry": 0.08}, "Tl2": {"Vzz_1e21_V_per_m2": -9.77, "asymmetry": 0.58}, "Br1": {"Vzz_1e21_V_per_m2": 48.0, "asymmetry": 0.09, "Vzz_axis": "towards a neighbouring Tl", "isotope": "79Br", "quadrupole_coupling_size_MHz": 359, "highest_NQR_line_MHz": 180}, "Br2": {"Vzz_1e21_V_per_m2": 47.5, "asymmetry": 0.02, "Vzz_axis": "towards a neighbouring Tl", "isotope": "79Br", "quadrupole_coupling_size_MHz": 355, "highest_NQR_line_MHz": 177}, "Br3": {"Vzz_1e21_V_per_m2": 38.7, "asymmetry": 0.1, "Vzz_axis": "towards a neighbouring Tl", "isotope": "79Br", "quadrupole_coupling_size_MHz": 289, "highest_NQR_line_MHz": 145}}}, "structure": {"cell": {"a": 10.537, "b": 7.891, "c": 11.009, "beta": 91.38}, "sites": [["Rb", "2a", 0, 0, 0], ["Tl", "2c", 0, 0, 0.5], ["Tl", "4i", 0.4308, 0, 0.7443], ["Br", "4i", 0.3152, 0, 0.5353], ["Br", "4i", 0.3242, 0, 0.9533], ["Br", "8j", 0.0778, 0.2336, 0.7461]], "relaxed_in": "r²SCAN+rVV10", "starting_structure": "a calculated one from the Alexandria database"}, "ground_state": {"method": "r²SCAN+rVV10", "program": "dft", "energy_above_hull_meV_per_atom": 36, "magnetic_order": "none"}, "notes_on_the_results": {"notes": ["By Löwdin's projections, Br1's p orbital along the axis of Vzz holds 1.50 electrons, and the two across it 1.90 each on average; Br2's p orbital along the axis of Vzz holds 1.52 electrons, and the two across it 1.93 each on average; Br3's p orbital along the axis of Vzz holds 1.56 electrons, and the two across it 1.90 each on average. These counts move charge from anions to cations, so they compare only between sites with like neighbours, and to about 0.03 electron. In our tests such counts followed large changes of a gradient, but not always those of about 10%.", "The remaining notes are on the crystal's structure and ground state.", "The crystal's relaxation moved far from the starting structure."]}, "run_times": {"this_property": ["r²SCAN+rVV10 single point with electric field gradients (12 atoms, 96 k-points): 7 s on 16 vCPUs (AMD EPYC).", "r²SCAN+rVV10 single point (12 atoms, 96 k-points): 13 s on 16 vCPUs (AMD EPYC).", "Together these used 5.3 vCPU-minutes."]}}